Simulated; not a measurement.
{"material": "amorphous Zn₀.₇La₀.₃O₀.₈₄N₀.₂₁ on 4H-SiC", "family": "amorphous insulators on GaN and silicon carbide", "design": {"channel": "4H-SiC", "host": "Zn", "guest": "La", "share": 0.3, "nitrogen": 0.2}, "what": "one cell of amorphous Zn₀.₇La₀.₃O₀.₈₄N₀.₂₁", "formula": "La18Zn42N12O51", "method": "Quenched from the melt with the learned potential PET-MAD, which also gave the vibrations, and relaxed with its cell in r²SCAN (our DFT code). The gap with vibrations is from one snapshot, so its difference from the gap at rest is noisy. A gap is at Γ. It passes over one filled level for every 20 anions, and up to as many empty ones that are spread over fewer than ten atoms. The optical permittivity is from r²SCAN in VASP.", "check_against_measurements": {"summary": "Barriers for holes were compared with 18 photoemission values from three groups, mostly of simple oxides on GaN. A change of insulator within one group's values was 0.63 eV off, against 1.03 eV for predicting no change, but among the metal oxides alone it was hardly better than predicting no change. Barriers for electrons failed the same check (1.6 eV off, no better than no change), and oxynitrides, the interface's own dipole and the other properties are unchecked.", "properties": {"barrier for holes": {"bar": "missed, with an error in a change of 0.63 eV, where 0.5 was allowed and predicting no change gives 1.03", "least_change_taken_as_resolved": "0.65 eV"}}, "failed": {"barrier for electrons": "an error in a change of 1.63 eV, against a bar of 0.50 and 1.60 for predicting no change"}}, "known_limit": "Against 12 measured cases on GaN and SiC, ten of this method's conduction edges were within about 0.8 eV, as often high as low. MgO's was about 3 eV too low, and that of an oxide of Al and Ti 1.5 eV too high. So a change in the barrier for electrons between insulators was no better than predicting none.", "caveats": ["By our own rule, a cell is partly crystallised if its cations' strongest Bragg peak is over half a perfect crystal's. Glassy ones have 0.15 to 0.4 of it, and some lie between.", "The hybrid's gaps of these glasses can miss those of real films by about 2 eV either way. Silica's is 9.9 eV against a measured 8.9 (Afanas'ev and Stesmans, 2000), and MgO's barriers on GaN are 2.3 eV for holes and 0.1 for electrons, against a measured 1.2 and 2.8 (Supardan and colleagues, 2019)."], "quench_ps": 14.7, "partly_crystallised": false, "density_g_cm3": 5.703, "optical_permittivity_zz": 4.412, "gap_ev": {"r2scan": 1.7, "hse06": 2.611, "dielectric_dependent_pbe0": 3.142, "dielectric_dependent_pbe0_with_vibrations": 2.855}, "cations": {"La": {"anions_around": 6.278, "median_bond_angstrom": 2.471}, "Zn": {"anions_around": 3.643, "median_bond_angstrom": 1.982}}, "largest_force_left_ev_angstrom": 0.044, "structure_from_learned_potential": {"lattice_angstrom": [[12.187, 0.0, 0.0], [0.0, 12.187, 0.0], [0.0, 0.0, 12.187]], "sites_fractional": [["La", 0.4314, 0.4135, 0.4389], ["Zn", 0.2358, 0.6185, 0.9367], ["O", 0.1978, 0.6811, 0.6043], ["La", 0.6502, 0.6742, 0.4879], ["N", 0.7273, 0.5011, 0.1736], ["O", 0.4908, 0.2666, 0.5297], ["O", 0.4865, 0.3951, 0.2511], ["Zn", 0.2537, 0.668, 0.1469], ["Zn", 0.9627, 0.1168, 0.3435], ["O", 0.0135, 0.9996, 0.0768], ["Zn", 0.9005, 0.2759, 0.4714], ["O", 0.9603, 0.103, 0.5138], ["La", 0.096, 0.3273, 0.929], ["N", 0.3778, 0.4462, 0.6628], ["N", 0.5641, 0.8701, 0.4564], ["N", 0.3993, 0.1052, 0.8226], ["Zn", 0.2682, 0.1849, 0.8423], ["Zn", 0.0704, 0.3703, 0.6555], ["N", 0.1202, 0.0459, 0.3076], ["Zn", 0.0793, 0.5166, 0.1145], ["O", 0.3769, 0.0501, 0.3216], ["O", 0.0328, 0.3615, 0.5011], ["Zn", 0.2695, 0.1688, 0.3135], ["O", 0.0518, 0.8672, 0.4624], ["Zn", 0.8129, 0.8361, 0.2572], ["Zn", 0.3277, 0.5774, 0.5902], ["O", 0.7169, 0.3227, 0.9831], ["O", 0.97, 0.7716, 0.235], ["La", 0.5342, 0.4491, 0.7721], ["O", 0.9903, 0.4478, 0.227], ["O", 0.6222, 0.2661, 0.7365], ["La", 0.1752, 0.8674, 0.6615], ["Zn", 0.3698, 0.8872, 0.1517], ["Zn", 0.4461, 0.7403, 0.7269], ["Zn", 0.4901, 0.0152, 0.4371], ["Zn", 0.9417, 0.8287, 0.7945], ["O", 0.2779, 0.5373, 0.4291], ["O", 0.08, 0.8667, 0.8863], ["Zn", 0.1028, 0.1351, 0.163], ["Zn", 0.0299, 0.9032, 0.3009], ["O", 0.0484, 0.5803, 0.3927], ["O", 0.2746, 0.2764, 0.4282], ["Zn", 0.2762, 0.4166, 0.778], ["La", 0.1476, 0.4092, 0.3447], ["O", 0.8225, 0.5603, 0.4685], ["La", 0.8851, 0.5973, 0.292], ["Zn", 0.7601, 0.02, 0.7977], ["Zn", 0.4232, 0.8137, 0.4991], ["O", 0.2214, 0.2482, 0.1843], ["Zn", 0.0116, 0.5753, 0.9009], ["N", 0.8639, 0.2395, 0.3207], ["O", 0.804, 0.8834, 0.1044], ["Zn", 0.5072, 0.0855, 0.2208], ["Zn", 0.43, 0.9676, 0.7414], ["O", 0.7956, 0.8824, 0.872], ["La", 0.6484, 0.9137, 0.0126], ["O", 0.4579, 0.6773, 0.5722], ["O", 0.9752, 0.4557, 0.0014], ["O", 0.1248, 0.1191, 0.8848], ["La", 0.7954, 0.3181, 0.7994], ["La", 0.8622, 0.3317, 0.1369], ["Zn", 0.6741, 0.6551, 0.151], ["O", 0.2813, 0.866, 0.4773], ["Zn", 0.9678, 0.5174, 0.5122], ["O", 0.4893, 0.1679, 0.0841], ["Zn", 0.4921, 0.6312, 0.9721], ["La", 0.0236, 0.127, 0.7034], ["O", 0.2792, 0.7928, 0.2454], ["O", 0.5258, 0.9213, 0.1783], ["Zn", 0.7367, 0.4538, 0.5641], ["O", 0.3473, 0.6965, 0.0088], ["N", 0.7255, 0.5113, 0.7175], ["O", 0.8711, 0.9757, 0.3146], ["O", 0.6164, 0.4792, 0.4466], ["N", 0.1623, 0.5205, 0.8467], ["O", 0.2351, 0.5066, 0.1666], ["O", 0.4791, 0.0485, 0.5968], ["O", 0.1853, 0.0557, 0.6065], ["O", 0.8751, 0.1262, 0.8371], ["O", 0.1109, 0.6625, 0.0505], ["Zn", 0.6403, 0.4454, 0.0535], ["Zn", 0.4006, 0.0773, 0.9828], ["O", 0.1918, 0.2763, 0.7162], ["Zn", 0.3281, 0.8432, 0.9203], ["Zn", 0.2586, 0.9406, 0.3353], ["Zn", 0.9647, 0.1017, 0.9606], ["O", 0.7348, 0.0248, 0.6374], ["O", 0.7966, 0.3054, 0.586], ["Zn", 0.1384, 0.5949, 0.7132], ["Zn", 0.6194, 0.9122, 0.609], ["O", 0.0064, 0.5225, 0.6621], ["O", 0.9794, 0.9297, 0.6824], ["O", 0.2925, 0.326, 0.9229], ["O", 0.6004, 0.1106, 0.3519], ["O", 0.5029, 0.4685, 0.9854], ["Zn", 0.5408, 0.1606, 0.8087], ["O", 0.5675, 0.8662, 0.7531], ["Zn", 0.6286, 0.4565, 0.2883], ["Zn", 0.644, 0.1856, 0.0241], ["La", 0.8695, 0.9178, 0.5302], ["La", 0.1825, 0.7054, 0.4081], ["O", 0.9821, 0.3106, 0.7744], ["N", 0.9079, 0.6793, 0.8463], ["Zn", 0.1603, 0.9799, 0.9638], ["N", 0.307, 0.9582, 0.0275], ["La", 0.3335, 0.1909, 0.5969], ["O", 0.6413, 0.076, 0.9032], ["La", 0.3721, 0.3585, 0.1041], ["La", 0.9702, 0.8011, 0.029], ["Zn", 0.8674, 0.0263, 0.1485], ["La", 0.7009, 0.7227, 0.7971], ["N", 0.3314, 0.8396, 0.7671], ["O", 0.5234, 0.6344, 0.8139], ["O", 0.0023, 0.2202, 0.0665], ["O", 0.7492, 0.7793, 0.6096], ["O", 0.622, 0.7178, 0.0166], ["La", 0.648, 0.1827, 0.5516], ["N", 0.7035, 0.7283, 0.2927], ["Zn", 0.7359, 0.1533, 0.2959], ["O", 0.7475, 0.1274, 0.1335], ["Zn", 0.5932, 0.8467, 0.3014], ["Zn", 0.1078, 0.0317, 0.4733], ["Zn", 0.8721, 0.5682, 0.7334]]}, "structure_after_r2scan": {"lattice_angstrom": [[12.21, 0.025, -0.141], [0.025, 12.275, 0.172], [-0.141, 0.172, 12.109]], "sites_fractional": [["La", 0.4316, 0.4195, 0.4311], ["Zn", 0.2353, 0.6172, 0.9402], ["O", 0.2006, 0.6813, 0.6063], ["La", 0.6532, 0.6736, 0.4915], ["N", 0.7278, 0.5036, 0.1716], ["O", 0.4884, 0.2712, 0.5232], ["O", 0.4917, 0.3981, 0.2476], ["Zn", 0.2543, 0.6635, 0.1503], ["Zn", 0.963, 0.1196, 0.3393], ["O", 0.0124, 0.9991, 0.0786], ["Zn", 0.9002, 0.2729, 0.4721], ["O", 0.9623, 0.106, 0.5122], ["La", 0.0986, 0.324, 0.9378], ["N", 0.3766, 0.4421, 0.6635], ["N", 0.5616, 0.8718, 0.4573], ["N", 0.3973, 0.1048, 0.8196], ["Zn", 0.2661, 0.1835, 0.8412], ["Zn", 0.0686, 0.3734, 0.6627], ["N", 0.1177, 0.046, 0.3076], ["Zn", 0.079, 0.5153, 0.1167], ["O", 0.3757, 0.0512, 0.3182], ["O", 0.0304, 0.3611, 0.5058], ["Zn", 0.2713, 0.1727, 0.3051], ["O", 0.0529, 0.8699, 0.4662], ["Zn", 0.8126, 0.8371, 0.2602], ["Zn", 0.3273, 0.5755, 0.5905], ["O", 0.7136, 0.3243, 0.9815], ["O", 0.9694, 0.7725, 0.241], ["La", 0.5347, 0.4511, 0.7724], ["O", 0.9893, 0.4485, 0.2296], ["O", 0.6196, 0.2666, 0.7349], ["La", 0.1786, 0.8681, 0.6595], ["Zn", 0.3695, 0.8829, 0.1557], ["Zn", 0.4478, 0.7426, 0.7248], ["Zn", 0.4877, 0.0159, 0.4389], ["Zn", 0.943, 0.8281, 0.7933], ["O", 0.2779, 0.5422, 0.4285], ["O", 0.0797, 0.8662, 0.8913], ["Zn", 0.1023, 0.1286, 0.1573], ["Zn", 0.0268, 0.9056, 0.3023], ["O", 0.0477, 0.5811, 0.3958], ["O", 0.2749, 0.2796, 0.4173], ["Zn", 0.2765, 0.4144, 0.7805], ["La", 0.1449, 0.4151, 0.3516], ["O", 0.8226, 0.5591, 0.4684], ["La", 0.8836, 0.5967, 0.292], ["Zn", 0.7587, 0.0176, 0.7968], ["Zn", 0.4233, 0.8101, 0.4969], ["O", 0.2223, 0.2377, 0.165], ["Zn", 0.0132, 0.5743, 0.9023], ["N", 0.8613, 0.2397, 0.3204], ["O", 0.8032, 0.8846, 0.1052], ["Zn", 0.5076, 0.0832, 0.2196], ["Zn", 0.4329, 0.9694, 0.7384], ["O", 0.7982, 0.8801, 0.8732], ["La", 0.6455, 0.912, 0.0118], ["O", 0.4599, 0.6742, 0.5733], ["O", 0.9768, 0.4522, 0.0029], ["O", 0.1233, 0.1192, 0.8888], ["La", 0.7951, 0.3134, 0.7977], ["La", 0.8616, 0.3331, 0.1372], ["Zn", 0.6722, 0.6574, 0.1542], ["O", 0.2817, 0.8666, 0.4752], ["Zn", 0.9673, 0.515, 0.5143], ["O", 0.4899, 0.1688, 0.0819], ["Zn", 0.4902, 0.6311, 0.9714], ["La", 0.0258, 0.1287, 0.7031], ["O", 0.2791, 0.7879, 0.247], ["O", 0.5255, 0.9221, 0.178], ["Zn", 0.7375, 0.4507, 0.5643], ["O", 0.3472, 0.6945, 0.0117], ["N", 0.7248, 0.5137, 0.7137], ["O", 0.8705, 0.9772, 0.3146], ["O", 0.6163, 0.482, 0.4454], ["N", 0.164, 0.518, 0.8519], ["O", 0.2355, 0.5019, 0.168], ["O", 0.4774, 0.055, 0.5958], ["O", 0.1883, 0.0576, 0.6068], ["O", 0.8734, 0.1235, 0.8312], ["O", 0.1087, 0.6606, 0.053], ["Zn", 0.64, 0.4451, 0.0531], ["Zn", 0.3997, 0.0776, 0.9826], ["O", 0.1908, 0.2749, 0.7148], ["Zn", 0.3304, 0.8441, 0.9214], ["Zn", 0.2564, 0.9454, 0.3344], ["Zn", 0.9643, 0.1008, 0.9574], ["O", 0.7345, 0.024, 0.6341], ["O", 0.7959, 0.302, 0.5859], ["Zn", 0.1401, 0.5955, 0.7164], ["Zn", 0.6251, 0.9069, 0.6079], ["O", 0.0071, 0.5247, 0.665], ["O", 0.9845, 0.9323, 0.6839], ["O", 0.294, 0.321, 0.9223], ["O", 0.6002, 0.1106, 0.3532], ["O", 0.5011, 0.4683, 0.9847], ["Zn", 0.5378, 0.1614, 0.8077], ["O", 0.5704, 0.8661, 0.753], ["Zn", 0.6325, 0.4591, 0.2887], ["Zn", 0.6437, 0.1851, 0.0215], ["La", 0.872, 0.9229, 0.5309], ["La", 0.1779, 0.7099, 0.4089], ["O", 0.9828, 0.3091, 0.7803], ["N", 0.9088, 0.6789, 0.8441], ["Zn", 0.1622, 0.9779, 0.9653], ["N", 0.3093, 0.9563, 0.0279], ["La", 0.3335, 0.1969, 0.5967], ["O", 0.6421, 0.0755, 0.9025], ["La", 0.3745, 0.3559, 0.1014], ["La", 0.9702, 0.8027, 0.0308], ["Zn", 0.8653, 0.0266, 0.1452], ["La", 0.7029, 0.7214, 0.8022], ["N", 0.3357, 0.8413, 0.7672], ["O", 0.525, 0.6344, 0.8143], ["O", 0.9932, 0.217, 0.0653], ["O", 0.7527, 0.7815, 0.6102], ["O", 0.6201, 0.7179, 0.0154], ["La", 0.6439, 0.1827, 0.5505], ["N", 0.7035, 0.7292, 0.295], ["Zn", 0.7355, 0.1504, 0.2958], ["O", 0.7451, 0.1264, 0.1351], ["Zn", 0.5957, 0.8494, 0.3048], ["Zn", 0.1089, 0.0343, 0.4732], ["Zn", 0.8711, 0.5707, 0.7308]]}, "run_times": ["r²SCAN and HSE06 on the channel's crystal in our DFT code (8 atoms): 8 s on 16 vCPUs (Intel Xeon).", "melt, quench and vibrations of the glass with PET-MAD, 6 runs (123 atoms): 1,294 to 2,253 s each on 4 vCPUs (Intel Xeon).", "r²SCAN relaxation of the glass in our DFT code, 6 runs (123 atoms): 204 to 698 s each on 16 vCPUs (AMD EPYC, Intel Xeon).", "levels of the glass in our DFT code, once with HSE06 and twice with dielectric-dependent PBE0, 6 runs (123 atoms): 551 to 966 s each on 16 vCPUs (AMD EPYC, Intel Xeon).", "melt and quench of the insulator on the channel with PET-MAD, 10 runs (295 atoms): 627 to 1,708 s each on 16 vCPUs (AMD EPYC, Intel Xeon).", "r²SCAN relaxation of the stack in our DFT code, 10 runs (391 atoms): 242 to 934 s each on 16 vCPUs (AMD EPYC, Intel Xeon)."]}